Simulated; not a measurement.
{"material": "amorphous W₆₄Ta₃₆", "nominal_atomic_percent": {"Ta": 36.0, "W": 64.0}, "how_its_cells_were_made": "The learned potential PET-MAD-S 1.6 cooled 6 melts of about 100 atoms (starting temperature 3300 to 3500 K) at 26 to 250 K/ps, with its pressure corrected to DFT's, to 45% of their starting temperature, and then to 300 K in a few ps. VASP, in r²SCAN at one k-point, without spin, then relaxed each glass's atoms and volume at 0 K. So fast a quench leaves more disorder than a real glass has, and the composition may really crystallise or unmix.", "cell": "Number 5 of 6. One cell's values scatter about the glass's.", "atoms_in_the_cell": {"Ta": 36, "W": 64}, "structure": {"method": "A learned potential's quench, relaxed in r²SCAN by VASP.", "cubic_cell_side_angstrom": 12.001, "positions_angstrom": {"Ta": [[9.94, 2.31, 7.7], [0.44, 8.17, 11.49], [7.48, 7.41, 1.6], [0.87, 10.36, 9.24], [2.23, 11.4, 6.79], [2.55, 3.42, 0.64], [8.71, 11.62, 0.19], [8.14, 10.58, 9.61], [7.81, 9.06, 7.27], [1.05, 1.83, 8.21], [7.53, 6.28, 6.41], [8.64, 1.6, 10.12], [8.71, 4.55, 9.04], [11.72, 3.14, 5.6], [5.3, 8.28, 6.17], [0.44, 10.53, 4.42], [10.71, 1.64, 0.87], [10.86, 5.9, 10.63], [0.61, 9.27, 1.96], [9.54, 10.65, 4.87], [1.09, 1.13, 11.02], [5.39, 9.13, 2.82], [6.01, 6.47, 3.8], [3.1, 10.83, 2.65], [9.63, 3.38, 3.0], [2.25, 6.13, 11.45], [4.2, 2.97, 5.36], [5.5, 3.8, 7.89], [1.8, 1.42, 5.05], [5.98, 0.22, 11.07], [0.98, 7.11, 8.81], [11.11, 2.95, 10.24], [4.48, 4.79, 10.64], [6.38, 2.02, 3.51], [3.77, 2.2, 10.03], [5.91, 11.85, 1.88]], "W": [[3.0, 8.12, 1.14], [7.1, 4.44, 2.1], [11.18, 1.02, 3.83], [3.47, 7.25, 3.77], [4.71, 5.85, 1.26], [3.51, 0.65, 0.37], [9.63, 4.65, 5.97], [8.66, 5.98, 3.76], [11.32, 5.52, 3.55], [3.81, 1.44, 7.41], [8.19, 7.68, 10.36], [2.96, 8.63, 10.34], [0.53, 8.83, 6.68], [0.81, 7.6, 4.12], [11.4, 10.92, 11.68], [9.78, 8.79, 0.33], [6.59, 3.22, 10.41], [10.62, 10.95, 2.22], [0.75, 3.05, 2.91], [7.67, 8.49, 4.49], [11.94, 4.37, 0.76], [11.42, 0.27, 6.51], [2.56, 6.99, 6.33], [1.97, 10.56, 11.92], [10.07, 7.7, 5.54], [3.52, 11.51, 9.53], [7.03, 3.97, 5.06], [0.06, 6.01, 6.19], [7.23, 5.52, 11.57], [9.84, 6.07, 1.26], [9.2, 3.88, 11.95], [10.34, 10.01, 7.39], [10.72, 0.13, 9.42], [6.89, 11.2, 4.87], [3.13, 9.16, 7.84], [7.62, 2.05, 0.85], [2.22, 4.25, 7.28], [6.38, 6.47, 8.83], [4.4, 4.31, 3.21], [6.97, 9.54, 11.95], [11.55, 4.54, 8.18], [4.38, 0.07, 4.8], [1.58, 4.05, 9.95], [2.04, 4.81, 4.66], [9.89, 6.89, 8.02], [5.12, 2.77, 0.77], [3.02, 9.53, 5.12], [4.49, 10.09, 0.05], [6.41, 1.53, 6.27], [8.96, 1.66, 5.26], [5.26, 7.4, 11.29], [5.43, 10.93, 7.33], [4.73, 5.57, 5.98], [3.51, 1.73, 2.85], [10.17, 8.27, 2.99], [1.82, 5.74, 2.2], [6.23, 1.11, 8.72], [1.08, 0.44, 1.88], [3.78, 6.59, 8.73], [5.54, 9.19, 9.34], [10.54, 8.93, 9.68], [8.06, 10.01, 2.4], [8.46, 11.96, 7.32], [8.63, 0.57, 2.87]]}}, "density": {"method": "The volume that VASP's r²SCAN gave after the learned potential's quench.", "known_error": "Against 31 measured amorphous metals it was 3% high on average, and its root-mean-square error in a change was 9%.", "g_per_cm3": 17.6}, "resistivity": {"method": "Calculated by the Kubo–Greenwood formula, in r²SCAN without spin, by our plane-wave PAW DFT code, at 500 eV on a shifted 3×3×3 mesh. The formula's delta function is broadened to a half-width of 0.1 eV at 1/e of its height. The conductivity is averaged over the axes. The structure is VASP's relaxed one, with no thermal motion, so the temperature enters only by the Fermi function. Spin–orbit coupling, localisation beyond the cell, and a real sample's impurities, voids and surfaces are left out.", "known_error": "It narrowly missed our bar on 93 measured amorphous metals with under 40% of Mn, Fe and Co. It was about 10% low on average, and the root-mean-square error of the logarithm was 26% (32% among films), against 53% for one constant. By a split made afterwards, the 71 that are based on transition metals give 21% against 28%, with 83% of clearly different pairs in the right order, where our bar is 85%. All ten that measure over 300 µΩ cm came out at 0.4 to 0.7 of that. Only one of the 93 held nitrogen, and none was a boride or phosphide of an early transition metal.", "cautions": ["Some of these results are doubtful; see the notes after them."], "at_300_k_microohm_cm": 144.0, "at_other_broadenings_microohm_cm": {"0.05 eV": 152.0, "0.2 eV": 140.0, "0.4 eV": 138.0}, "notes_on_the_results": {"cautions": ["In this cell, Bragg reflections are stronger than in most of our glasses, and such partial order can lower the resistivity.", "Among the checked alloys that were calculated at 100 to 200 µΩ cm, one constant did as well as this method (22%), so a small difference from another such alloy may not be real."]}}, "density_of_states": {"method": "Our sums over the same levels, in r²SCAN without spin, by our plane-wave PAW DFT code, each broadened by exp(−x²/s²) with s = 0.15 eV, and counting both spins.", "known_error": "It wasn't checked against measurements. A measured Sommerfeld coefficient is larger than the bare one, by the electrons' coupling to vibrations and spins.", "at_the_fermi_level_per_ev_and_atom": 0.72}, "run_times": ["r²SCAN ground state and Kubo–Greenwood sums in our DFT code (100 atoms): 377 s on 16 vCPUs (AMD EPYC)."]}